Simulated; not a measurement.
{"material": "amorphous Ge₁₆Se₇₀S₁₄", "family": "infrared chalcogenide glasses", "design": {"base": "Se", "second": "Ge", "second_percent": 16, "third": "S", "third_percent": 14, "fourth": null, "fourth_percent": 0}, "nominal_atomic_percent": {"Ge": 16.0, "S": 14.0, "Se": 70.0}, "method": "One cell of this glass, which learned potentials quenched from the melt and DFT then relaxed. One cell's values scatter about the glass's. The melts were cooled under a load, which was chosen to bring six trial glasses near their measured densities. So fast a quench leaves more disorder than a real glass has, and the composition may really crystallise or unmix. VASP then calculated the cells in r²SCAN+rVV10 at one k-point, without spin. A cell counts as relaxed if no force is over 0.15 eV/Å. A learned potential proposes how the ions follow a strain or a field, and directions in which it slides are pinned. That can leave one cell's modulus a fifth too high. The moduli are Voigt's averages, an upper bound. Neighbours are counted within 0.4 Å of the sum of their covalent radii but not across four-membered rings, and their means are over the atoms. The mean bond length averages each kind of bond's median. The formation energy is from the elements' crystals and molecules, whose runs had their own cutoff and k-meshes, with no correction. The electrons' responses are plain r²SCAN's. The spectrum is of independent electrons on a finer mesh, with the empty bands raised by HSE06's shift. Tauc's line is fitted where α is 100,000 to 400,000 per cm. The index is at 1550 nm, from that spectrum alone. The index leaves out the defects' absorption, below the Tauc gap or under 0.25 eV in r²SCAN. A nearly gapless cell's index can be a fifth from the others'.", "check_against_measurements": {"summary": "Against measurements on chalcogenide films and glasses, this method's mean error, and its root-mean-square error in a change, were: density 3% low and 4% (32 cases, and 1 with no value); Young's modulus 14% low and 20% (32 cases); index 7% high and 11% (18 cases); dielectric constant κ 4% high and 24% (8 cases, and 2 with no value); Tauc gap 22% low and 29% (27 cases). Over amorphous materials of all sorts, they were 1% high and 2% for 50 bond lengths, and 1% high and 13% for 53 coordination numbers. Between like materials the Tauc gap did no better than predicting no change. There were too few cases to judge dielectric constant κ. No formation energy or thermal conductivity was compared.", "properties": {"density": {"bar": "met", "least_change_taken_as_resolved": "10%"}, "Young's modulus": {"bar": "missed, with an error in a change of 20%, against a bar of 13% and 44% for predicting no change", "least_change_taken_as_resolved": "22%"}, "refractive index": {"bar": "missed, with an error in a change of 11%, against a bar of 3.5% and 22% for predicting no change", "least_change_taken_as_resolved": "13%"}, "mean bond length": {"bar": "missed, with an error in a change of 2.7% among films, against a bar of 2% and 22% for predicting no change", "least_change_taken_as_resolved": "4%"}, "mean coordination number": {"bar": "missed, with an error in a change of 13% (15% among films), against a bar of 10% and 69% for predicting no change", "least_change_taken_as_resolved": "17%"}}, "failed": {"Tauc gap, between like materials": "an error in a change of 29%, against a bar of 9% and 24% for predicting no change"}}, "atoms_in_the_cell": {"Ge": 16, "S": 14, "Se": 70}, "density_g_per_cm3": 3.901, "youngs_modulus_gpa": 11.826, "mean_coordination": 2.32, "mean_bond_length_angstrom": 2.332, "formation_energy_ev_per_atom": -0.078, "static_dielectric_constant": 6.962, "refractive_index": 2.391, "tauc_gap_ev": 1.896, "bulk_modulus_gpa": 10.357, "shear_modulus_gpa": 4.515, "electronic_dielectric_constant": 5.792, "hse06_gap_between_levels_at_gamma_ev": 2.171, "failures": [], "structure_from_the_learned_potential": {"cubic_cell_side_angstrom": 14.466, "positions_angstrom": {"Ge": [[10.696, 12.184, 0.831], [3.562, 4.682, 7.141], [3.084, 7.484, 6.358], [5.156, 4.636, 13.119], [13.749, 3.754, 12.894], [8.392, 10.49, 10.167], [2.299, 10.31, 5.589], [13.868, 2.277, 3.074], [10.197, 6.591, 7.133], [1.467, 2.046, 0.885], [11.881, 1.882, 10.796], [5.107, 1.46, 14.078], [2.732, 1.469, 8.222], [11.565, 3.865, 5.205], [9.951, 3.104, 8.221], [10.639, 13.629, 12.64]], "S": [[11.314, 1.408, 8.705], [8.335, 7.081, 3.217], [0.935, 12.137, 11.246], [10.906, 11.465, 13.182], [9.033, 7.703, 12.511], [7.818, 8.045, 5.019], [9.629, 3.072, 6.023], [2.105, 5.594, 5.692], [0.499, 10.248, 11.821], [5.844, 14.097, 13.015], [4.61, 2.647, 12.281], [4.582, 6.568, 7.744], [14.217, 0.733, 1.518], [14.282, 8.281, 4.517]], "Se": [[2.566, 3.699, 9.042], [14.087, 7.199, 2.634], [7.277, 11.131, 12.138], [6.912, 10.075, 8.312], [3.892, 9.779, 11.996], [1.139, 3.782, 2.47], [4.477, 12.51, 4.071], [12.049, 11.518, 5.758], [4.989, 3.055, 6.133], [12.709, 12.025, 2.072], [7.144, 5.848, 10.416], [7.422, 5.115, 3.322], [5.034, 11.324, 8.801], [8.638, 0.33, 3.399], [6.312, 12.485, 1.688], [1.731, 9.026, 7.515], [6.698, 4.257, 8.741], [12.975, 9.533, 11.091], [11.644, 6.215, 5.311], [14.023, 11.322, 0.174], [10.842, 8.824, 7.734], [3.01, 10.311, 1.253], [7.969, 2.383, 9.303], [14.038, 1.269, 5.218], [10.66, 5.235, 9.032], [5.117, 5.592, 3.496], [4.524, 6.756, 1.559], [0.494, 0.855, 8.766], [11.78, 7.508, 2.168], [7.369, 4.358, 13.923], [10.907, 6.857, 13.219], [9.908, 14.374, 0.308], [2.88, 8.853, 13.891], [4.031, 8.918, 4.742], [0.176, 13.142, 7.961], [6.127, 9.089, 12.25], [11.705, 3.284, 2.912], [13.617, 3.321, 6.266], [11.828, 8.578, 0.1], [10.215, 2.878, 12.193], [13.699, 7.505, 10.074], [9.604, 8.437, 10.429], [3.451, 5.143, 0.221], [7.388, 10.372, 1.476], [13.511, 3.58, 10.556], [6.569, 12.281, 5.115], [14.143, 6.006, 13.528], [4.992, 12.465, 14.232], [6.719, 2.65, 0.933], [8.941, 13.822, 10.982], [3.144, 1.631, 5.857], [1.664, 12.156, 0.567], [5.013, 6.172, 11.357], [1.799, 12.026, 9.216], [10.721, 13.413, 6.24], [0.805, 6.696, 11.589], [7.863, 6.536, 6.589], [3.471, 0.82, 1.238], [0.395, 10.387, 4.159], [12.716, 14.37, 11.775], [1.272, 2.48, 13.056], [11.768, 2.96, 13.986], [10.514, 9.806, 5.558], [5.72, 13.584, 8.181], [9.46, 10.845, 2.372], [7.309, 0.071, 5.256], [2.836, 12.607, 5.797], [4.546, 0.548, 9.548], [10.894, 0.162, 4.282], [9.943, 12.236, 9.588]]}}, "structure_relaxed_by_dft": {"cubic_cell_side_angstrom": 14.485, "positions_angstrom": {"Ge": [[10.784, 12.055, 0.693], [3.487, 4.82, 7.199], [3.122, 7.723, 6.541], [5.256, 4.721, 13.267], [13.787, 3.739, 12.773], [8.261, 10.59, 10.186], [2.406, 10.516, 5.544], [13.836, 2.531, 3.176], [9.991, 6.726, 7.231], [1.352, 2.107, 0.938], [11.886, 1.842, 10.7], [4.979, 1.544, 14.189], [3.016, 1.396, 8.246], [11.472, 4.108, 5.297], [9.913, 3.202, 8.245], [10.663, 13.584, 12.558]], "S": [[11.286, 1.467, 8.586], [8.123, 7.16, 3.418], [13.573, 11.146, 10.695], [10.909, 11.398, 13.034], [9.059, 7.971, 12.74], [7.479, 8.008, 5.19], [9.534, 3.233, 6.056], [2.077, 5.874, 5.792], [13.625, 9.308, 11.533], [5.685, 14.195, 13.095], [4.529, 2.782, 12.407], [4.435, 6.674, 8.035], [14.189, 0.818, 1.789], [14.284, 8.554, 4.597]], "Se": [[2.382, 3.598, 8.898], [14.05, 7.236, 2.874], [7.155, 11.409, 12.098], [6.784, 10.038, 8.352], [3.856, 9.924, 11.776], [0.975, 4.033, 2.29], [4.698, 12.536, 3.936], [12.032, 11.118, 5.262], [5.129, 3.374, 6.213], [12.876, 11.71, 1.772], [7.299, 5.923, 10.613], [7.15, 5.199, 3.288], [4.966, 11.417, 8.74], [8.948, 0.18, 3.495], [6.494, 12.472, 1.62], [1.73, 9.367, 7.539], [6.668, 4.331, 8.991], [13.294, 7.641, 10.095], [11.441, 6.468, 5.383], [14.114, 11.824, 14.206], [10.42, 9.031, 7.742], [2.808, 10.298, 0.973], [7.983, 2.441, 9.41], [14.169, 1.701, 5.366], [10.604, 5.339, 9.087], [4.86, 5.641, 3.534], [4.215, 6.876, 1.657], [0.899, 0.305, 8.441], [11.816, 7.704, 2.254], [7.441, 4.256, 14.052], [10.887, 6.992, 13.358], [10.092, 14.298, 0.276], [2.604, 8.994, 13.52], [4.181, 9.071, 4.898], [1.631, 12.551, 8.579], [6.082, 9.326, 12.381], [11.628, 3.446, 3.028], [13.538, 3.704, 6.403], [12.098, 8.624, 0.116], [10.234, 2.893, 12.088], [0.874, 6.753, 9.608], [9.575, 8.626, 10.616], [3.446, 5.174, 0.245], [7.531, 10.367, 1.201], [13.596, 3.455, 10.443], [6.704, 12.279, 5.156], [14.401, 6.01, 13.211], [4.94, 12.551, 14.356], [6.622, 2.644, 1.072], [8.922, 13.943, 10.958], [3.68, 1.553, 5.948], [1.746, 12.375, 0.434], [5.201, 6.343, 11.582], [1.186, 11.942, 10.788], [11.323, 13.199, 6.156], [1.743, 6.071, 11.813], [7.665, 6.486, 6.764], [3.382, 0.949, 1.387], [0.606, 10.552, 4.002], [12.736, 14.352, 11.665], [1.147, 2.285, 13.098], [11.772, 3.063, 13.892], [10.09, 9.852, 5.517], [5.87, 13.615, 8.248], [9.548, 10.74, 2.252], [7.504, 0.007, 5.309], [2.98, 12.809, 5.598], [4.715, 0.502, 9.708], [11.159, 0.256, 4.465], [9.735, 12.345, 9.457]]}}, "run_times": ["melt and quench on a learned NEP in LAMMPS, and an anneal on PET-MAD-S 1.6, 6 runs (100 atoms): 1,188 to 1,367 s each on 4 vCPUs (AMD EPYC).", "r²SCAN+rVV10 relaxation in VASP, 6 runs (100 atoms): 527 to 1,697 s each on 16 vCPUs (AMD EPYC).", "r²SCAN response to a field in VASP, 4 runs (100 atoms): 1,831 to 4,478 s each on 16 vCPUs (AMD EPYC, Intel Xeon).", "r²SCAN+rVV10 force constants in VASP, 4 runs (100 atoms): 788 to 1,212 s each on 16 vCPUs (AMD EPYC).", "r²SCAN+rVV10 elastic constants in VASP, 6 runs (100 atoms): 842 to 1,435 s each on 16 vCPUs (AMD EPYC, Intel Xeon).", "HSE06 levels in VASP, 4 runs (100 atoms): 220 to 247 s each on 16 vCPUs (AMD EPYC).", "r²SCAN optical spectrum in VASP, 4 runs (100 atoms): 584 to 1,473 s each on 16 vCPUs (AMD EPYC)."]}